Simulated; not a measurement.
{"formula": "SrCuO2", "space_group": "Cmcm", "property": "core-level binding energy in X-ray photoemission", "of": {"line": "O 1s"}, "method": {"name": "HSE06 without the valence electrons' spin–orbit coupling, with a core electron taken out of one atom in a supercell of 64 atoms, and the valence electrons relaxed (ΔSCF)", "program": "dft", "known_error": "In our tests without moments, this calculation in HSE06 missed 25 measured lines of B to Ti by 0.45 eV on average, mostly on the low side."}, "notes": ["The spins were started in the crystal's antiferromagnetic order.", "Counted from the valence band's top, an energy tells as much of that top as of the atom's charge, and a spectrum that is counted from the Fermi level would lie higher.", "The sites of O are numbered as the structure lists them, and a value without a site is the mean over its atoms.", "The energies are the calculation's own, with no measured line to set their scale. In the supercell, the DFT code's search for a lower state of the electrons was off. Satellites, vibrations and surfaces are left out.", "The remaining notes are on the crystal's structure and ground state.", "r²SCAN can choose the wrong magnetic order, or give one to a crystal that really has none."], "caution": "The crystal's structure or ground state is in some doubt; see the notes after the results.", "structure": {"cell": {"a": 3.591, "b": 16.225, "c": 3.913}, "sites": [["Sr", "4c", 0, 0.168, 0.25], ["Cu", "4c", 0, 0.4385, 0.25], ["O", "4c", 0, 0.3211, 0.25], ["O", "4c", 0, 0.5554, 0.25]], "relaxed_in": "r²SCAN", "starting_structure": "a calculated one from the Materials Project"}, "values": {"binding_energy_from_the_valence_band_top_eV": 527.08, "binding_energy_from_the_valence_band_top_by_site_eV": {"O1": 526.78, "O2": 527.39}, "counted_from": "the valence band's top"}, "ground_state": {"method": "r²SCAN", "program": "dft", "energy_above_hull_meV_per_atom": 0, "magnetic_order": "antiferromagnetic"}, "notes_on_the_results": {"notes": ["The same calculation in plain r²SCAN gives a mean of 528.85 eV. Part of that difference is the core's own, and alike in all of the element's crystals.", "The hole leaves the supercell charged. The DFT code adds 0.37 eV for its periodic images, with the electrons' permittivity of 3.6 to 10.5 that it gives in PBEsol+U.", "The remaining notes are on the crystal's structure and ground state.", "Without a U, the gap in r²SCAN of a compound with moments on an open d shell can be several times too narrow."]}, "run_times": {"this_property": ["HSE06 single point (16 atoms, 48 k-points, spin-polarised): 59 s on 16 vCPUs (AMD EPYC).", "PBEsol+U DFPT permittivity and Born charges with their ground state (16 atoms, 168 k-points, 800-point k-mesh for the field's response in a reduced basis, spin-polarised): 15 min on 32 vCPUs (Intel Xeon).", "pydefect, image-charge correction: 2 s on 4 vCPUs (AMD EPYC).", "HSE06 ΔSCF core-level binding energy from a ground state and a core-hole run, 2 runs (64 atoms, 12 k-points, spin-polarised): 36 to 86 min each on 32 vCPUs.", "r²SCAN single point (16 atoms, 48 k-points, spin-polarised): 9 s on 16 vCPUs (AMD EPYC).", "r²SCAN ΔSCF core-level binding energy from a ground state and a core-hole run, 2 runs (64 atoms, 12 k-points, spin-polarised): 4.3 to 5.0 min each on 16 vCPUs (AMD EPYC).", "Together these used 76 vCPU-hours."]}}